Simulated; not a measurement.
{"formula": "(NH4)2NbCl6", "space_group": "Fm-3m", "property": "magnetic ground state among collinear orders", "method": {"name": "r²SCAN+rVV10", "program": "dft", "known_error": "On insulators without a U in our tests, it told rightly whether a magnet has a net moment or is an antiferromagnet in 124 of 135, missed measured ordered moments by 0.4 μB on average, and gave an order to 9 of 22 that really have none. Its competing phases and elements may have used any of our builds. Put on one zero, their energies agreed within 0.13 meV per atom in nine of ten, but about one magnetic run in fifty ended in another state."}, "notes": ["The moments are spins alone, and a site's is that within a sphere whose radius is about 0.4 of its atom's shortest bond. That holds only a third to three quarters of a 4d or 5d ion's spin.", "Without a U, the gap in r²SCAN+rVV10 of a compound with moments on an open d shell can be several times too narrow."], "caution": "Some of these results are doubtful; see the notes after them.", "values": {"magnetic_order": "ferromagnetic", "kind_of_order_is_decided_in_this_method": true, "net_moment_μB_per_formula_unit": 1.0, "magnetisation_T": 0.049, "site_moments_μB": {"Nb": 0.63}, "list_of_orders_from_another_structure_or_filling": [{"order": "parallel spins", "energy_meV_per_magnetic_atom": 0}, {"order": "spins opposed in 1/3 of the Nb–Nb pairs at 6.93 Å", "energy_meV_per_magnetic_atom": 4.0}, {"order": "spins opposed in 2/3 of the Nb–Nb pairs at 6.93 Å", "energy_meV_per_magnetic_atom": 7.0}, {"order": "spins opposed in all of the Nb–Nb pairs at 6.93 Å", "energy_meV_per_magnetic_atom": 7.8}]}, "structure": {"cell": {"a": 9.859}, "sites": [["N", "8c", 0.25, 0.25, 0.25], ["H", "32f", 0.3101, 0.3101, 0.3101], ["Nb", "4a", 0, 0, 0], ["Cl", "24e", 0.2453, 0, 0]], "relaxed_in": "r²SCAN+rVV10", "starting_structure": "a calculated one, made by putting other elements into a structure from the Materials Project or the Crystallography Open Database and relaxing it with the learned potential PET-OMat"}, "ground_state": {"method": "r²SCAN+rVV10", "program": "dft", "energy_above_hull_meV_per_atom": 0}, "notes_on_the_results": {"notes": ["By their coarse meshes of k-points, the list's energies can be several meV off.", "The runs in the list of orders had another structure, spin state or filling of the orbitals than the ground state, so their energies don't measure the coupling of its spins.", "This is the lowest state found from 12 collinear starts. The list's distances and energies, per Nb, are from rougher runs with fewer k-points, on one structure close to the final one. With the two compared states relaxed and with the full k-points, the best other state lies 4.0 meV per Nb higher.", "Parallel spins gain 88 meV per Nb on leaving the crystal's symmetry, under which the electrons share a degenerate level's orbitals equally. That comes from filling some of those orbitals rather than others, together with the distortion, and mostly from the filling if the atoms hardly move.", "A distortion to a lower symmetry strains the crystal by up to 1.1% and shifts atoms by up to 0.03 Å, which is averaged out in the structure that is given."]}}